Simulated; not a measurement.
{"formula": "BiScTe3", "space_group": "R3m", "property": "point defect", "of": {"defect": "V on Sc's site"}, "method": {"name": "r²SCAN+rVV10 supercell at one k-point, searched from several starting structures in PBEsol, corrected for its size, and set against HSE06's band edges", "program": "VASP 6.6.1, with our DFT code for the band edges and the permittivity, and pydefect 0.10.1 for the correction", "known_error": "Twenty-nine levels of Ti to Cu, nearly all in tetrahedral semiconductors, were 0.2 eV from measured ones on average, but both in gaps of over 3.5 eV were 0.8 too high; formation energies were 0.5 eV off for Schottky and Frenkel pairs, nearly all in halides, and a like calculation of neutral oxygen vacancies was 0.8 eV off."}, "notes": ["Charges from +2 to −4 were calculated, in a supercell of 50 atoms whose images lie 11.2 Å apart. There, at one mean-value k-point, away from Γ, VASP relaxed 39 defect structures with PBEsol, and then, with r²SCAN+rVV10, the best at each charge that the defect held. A relaxation stops, often at its first step in the second functional, once it is predicted to gain under 4 meV more in the first or 8 meV in the second, and that gain is counted. One that runs out of steps may have up to 50 meV left. The size correction (after Kumagai and Oba) uses a static permittivity of 17 to 43 by axis.", "Where V has a partly filled d or f shell, its levels are less sure, since r²SCAN misplaces such a shell.", "Only the nearest neighbours are listed, so longer bonds may be left out.", "The remaining notes are on the crystal's structure and ground state.", "Without spin–orbit coupling, the gap in r²SCAN+rVV10 of a compound of Pb, Bi or Po can be far wider than the real one, as it is in PbTe and Bi₂Te₃.", "With spin–orbit coupling a gap in r²SCAN+rVV10 is usually too narrow, so it needn't be nearer the real one than the gap without."], "caution": "Some of these results are doubtful; see the notes after them.", "values": {"host_band_gap_eV": 1.29, "stable_charges": [0, -1], "transition_levels": [{"charges": "0/-1", "above_valence_band_eV": 0.24, "below_conduction_band_eV": 1.05}], "formation_energy_with_fermi_level_at_valence_band_top_eV": {"+2": 1.45, "+1": 0.82, "0": 0.59, "-1": 0.83}, "formation_energy_with_fermi_level_in_mid_gap_eV": 0.19, "growth_for_these_energies": {"favours_the_defect": "most", "chemical_potentials_from_elements_at_0_K_eV": {"V": -0.89, "Sc": -3.04}, "in_equilibrium_with": ["the phases into which the crystal would decompose, in its place", "solid Sc₂Te₃ from the Materials Project", "solid V₃Te₄ from the Materials Project", "solid VTe₂ (structure by analogy)"]}, "unpaired_electrons": {"0": 2, "-1": 3}, "capture_of_a_carrier": {"charge_before": 0, "captures": "electron", "zero_phonon_line_eV": 1.05, "relaxation_energy_eV": 0.14, "mean_phonon_energy_meV": 20, "huang_rhys_factor": 7.3, "classical_barrier_to_nonradiative_capture_eV": 1.44, "emission_peak_if_radiative_eV": 0.91, "emission_width_at_300_K_eV": 0.21}}, "structure": {"cell": {"a": 4.248, "c": 30.965}, "sites": [["Bi", "3a", 0, 0, 0], ["Sc", "3a", 0, 0, 0.2038], ["Te", "3a", 0, 0, 0.3895], ["Te", "3a", 0, 0, 0.5946], ["Te", "3a", 0, 0, 0.8221]], "relaxed_in": "r²SCAN+rVV10", "starting_structure": "a calculated one, made by putting other elements into a structure from the Materials Project or the Crystallography Open Database and relaxing it with the learned potential PET-OMat"}, "ground_state": {"method": "r²SCAN+rVV10", "program": "our DFT code", "energy_above_hull_meV_per_atom": 23, "magnetic_order": "none"}, "notes_on_the_results": {"notes": ["Aligned by the mean electrostatic potential, HSE06's valence-band top lies 0.11 eV below r²SCAN+rVV10's, and its conduction-band bottom 0.17 eV above r²SCAN+rVV10's, whose gap is 1.01 eV with the supercell's settings. Spin–orbit coupling is left out, and may narrow that gap by up to about 1 eV. Unless it is said below, a deep level stays put while those edges move, so its depth changes by that edge's shift.", "No positive state was found to be stable in the gap (though the crossing (+1/0) lies only 0.23 eV inside the valence band).", "At a charge of 0, with two unpaired electrons and 88% of the atoms' spin on one V, it has 6 Te at 2.78 to 2.93 Å, where Sc had 6 Te at 2.87 to 3.03 Å. At a charge of −1, with three unpaired electrons and 91% of the atoms' spin on one V, it has 6 Te at 2.86 to 2.95 Å, where Sc had 6 Te at 2.87 to 3.03 Å.", "These energies put the crystal 23 meV per atom above its competing phases of other formulas, which is within the functional's error, so it is taken as level with them, which narrows the chemical potentials' range or fixes them.", "At a charge of 0 the defect can capture an electron from the conduction-band bottom, which frees 1.05 eV. The atoms then move, by 1.7 amu^½ Å in mass-weighted distance, and give 0.14 eV to phonons, so the emission peaks at 0.91 eV. Of that relaxation, 0.06 eV is the correction for the cell's size, mostly for the ions' polarisation beyond it. The motion and its forces are only those within the cell. By the forces that set off that motion, the phonons' mean energy is 20 meV, and so the Huang–Rhys factor is 7.3. That makes the band 0.12 eV wide at half its height in the cold, and 0.21 eV at 300 K. The two states' parabolas cross 1.4 eV up, which is the classical barrier to capture without light. Any error in HSE06's gap passes into these energies. Stiff modes rule the phonons' mean energy, so the Huang–Rhys factor is a lower bound. This isn't the light of a transition within V's own d or f shells, which wasn't calculated. In our tests in GaN, this method's emission peaks were 0.15 to 0.9 eV too low.", "These numbers aren't settled, and are only for information. With the Fermi level at the valence-band top, the formation energy came out at 7.12 eV at a charge of −4.", "With the Fermi level at the valence-band top, the formation energy is 3.88 eV at a charge of −2. By these runs that charge is never stable, and in a larger cell the defect may not keep it.", "With the Fermi level less than 0.45 eV below the conduction-band bottom its energy is below zero, so it would form until it had pushed the Fermi level back."]}, "run_times": {"this_property": ["Our DFT code, r²SCAN single point, 2 runs (5 atoms): 5 s (64 k-points) and 17 s (338 k-points) on 4 vCPUs (Intel Xeon).", "Our DFT code, r²SCAN single point with band energies, 5 runs (5 atoms): from 4 s (121 k-points, bands at 4 k-points) to 8 s (64 k-points, bands at 49 k-points) on 4 vCPUs, summing to 30 s.", "Our DFT code, HSE06 single point with band energies (5 atoms, 100 k-points, bands at 3 k-points): 93 s on 16 vCPUs (AMD EPYC).", "Our DFT code, r²SCAN DFPT Γ-point phonons, permittivity and Born charges with their ground state (5 atoms, 169 k-points, further k-points of its own for the field's response): 38 s on 16 vCPUs (AMD EPYC).", "pydefect, finite-size charge corrections, 43 runs: 2 to 3 s each on 4 vCPUs, summing to 1.8 min.", "Its runs, timed or not, include those on the perfect crystal, and any on an element, but not those behind its hull of competing phases."]}}